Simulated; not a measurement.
{"formula": "Zn5SeS4", "space_group": "I-4m2", "property": "surface energy and band edges", "of": {"face": "(1 0 1)", "terminations": ["Zn, with S at 0.19 Å, Zn at 0.75 Å, S at 0.93 Å and Zn at 1.53 Å beneath it as cut", "Se, with Zn at 0.21 Å beneath it as cut"]}, "method": {"name": "r²SCAN on a slab", "program": "dft"}, "notes": ["The cut breaks 7.6 Zn–S (2.34 Å) and 1.9 Zn–Se (2.43 Å) bonds per nm², for the two new faces together.", "The slab's two sides differ, so its energy and stress are their means, and any pair of numbers is in the order of the terminations.", "The slab is bare and stoichiometric. A learned potential (PET-OMat) chose its cut.", "The remaining notes are on the crystal's structure and ground state.", "The gap in r²SCAN is typically 20 to 30% too narrow, by our tests."], "caution": "Some of these results are doubtful; see the notes after them.", "structure": {"cell": {"a": 3.851, "c": 27.201}, "sites": [["Zn", "2a", 0, 0, 0], ["Zn", "4e", 0, 0, 0.1957], ["Zn", "4e", 0, 0, 0.4022], ["Se", "2c", 0, 0.5, 0.25], ["S", "4f", 0, 0.5, 0.0489], ["S", "4f", 0, 0.5, 0.6468]], "relaxed_in": "r²SCAN", "starting_structure": "a calculated one from the Materials Project", "slab": {"atoms": 50, "thickness_A": 19.1, "surface_cell": {"a": 3.85, "b": 13.87, "gamma": 98.0}}}, "values": {"mean_surface_energy_J_per_m2": null, "ionisation_energy_eV": null, "electron_affinity_eV": null}, "ground_state": {"method": "r²SCAN", "program": "dft", "energy_above_hull_meV_per_atom": 6, "magnetic_order": "none"}, "notes_on_the_results": {"notes": ["As cut, the slab has an electric field inside, from a polar cut or from charge that passes between its sides, and it wasn't relaxed. Another termination of this face needn't have one. Such a field tilts a slab's levels, and makes its energy depend on its thickness. So its figures are unreliable, and none is given as a value."], "on_the_method": {"known_error": "None applies, since it gives no value."}}, "run_times": {"this_property": ["The learned potential PET-OMat, first guess at the structure, which DFT may not use (10 atoms): 7 s on 4 vCPUs (AMD EPYC).", "The learned potential PET-OMat, screening and relaxations of candidate slabs, 4 runs (at most 128 atoms): from 34 s (1 face) to 5.9 min (14 faces) on 16 vCPUs, summing to 8.2 min.", "r²SCAN relaxation in a fixed cell, 9 runs (cell with vacuum): from 9 s (20 atoms, 9 k-points, 3 steps) to 79 s (90 atoms, 5 k-points, 5 steps) on 16 vCPUs (AMD EPYC), summing to 5.0 min.", "r²SCAN relaxation in a fixed cell (20 atoms, 9 k-points, cell with vacuum, 3 steps): 20 s on 4 vCPUs (AMD EPYC).", "r²SCAN single point, 16 runs: from 16 s (40 atoms, 16 k-points, cell with vacuum) to 5.1 min (50 atoms, 60 k-points, cell with vacuum) on 16 vCPUs (AMD EPYC), summing to 17 min.", "r²SCAN single point, 10 runs: from 12 s (20 atoms, 9 k-points, cell with vacuum) to 35 s (20 atoms, 16 k-points, cell with vacuum) on 4 vCPUs (AMD EPYC), summing to 4.0 min.", "r²SCAN single point with band energies, 5 runs (cell with vacuum): from 53 s (40 atoms, 16 k-points, bands at 28 k-points) to 3.5 min (90 atoms, 6 k-points, bands at 15 k-points) on 16 vCPUs (AMD EPYC), summing to 9.8 min.", "r²SCAN single point with band energies (10 atoms, 49 k-points, bands at 1 k-point): 9 s on 4 vCPUs (AMD EPYC).", "HSE06 single point (10 atoms, 49 k-points): 15 s on 16 vCPUs (AMD EPYC).", "HSE06 single point, 5 runs (cell with vacuum): from 1.9 min (20 atoms, 9 k-points) to 67 min (60 atoms, 3 k-points) on 16 vCPUs (AMD EPYC), summing to 2.0 h.", "Together these used 43 vCPU-hours.", "These runs were for 7 cuts of its faces together."]}}